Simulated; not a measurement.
{"formula": "BaTm2CuO5", "space_group": "Pnma", "property": "permittivity and refractive index", "units": {}, "notes": ["The starting structure is a calculated one from the Materials Project, with 36 atoms in the primitive cell.", "Our PAW files hold the 4f electrons of Tm in the core, as those of a trivalent ion, so its 4f moments and levels are left out unless a method treats that shell by name.", "Each ground state has the lowest of a few collinear magnetic orders, which needn't be the real crystal's.", "A method without structure_from relaxed the crystal itself. Its time sums all of its runs on this crystal, with any search of magnetic orders. A method with structure_from starts from that ground state, whose runs its time leaves out, and so does one with relaxed_again_from, which then relaxes the crystal by its own method. Runs on elements and free atoms, which many crystals share, are mostly left out too. Machines differ, so like runs' times can differ severalfold. K-points are counted before symmetry."], "calculated": {"the local density approximation": [{"method": "LDA", "program": "dft", "structure_from": "LDA", "calculation": "the dielectric response", "magnetic_order_of_its_ground_state": "antiferromagnetic", "qualified_as": {"refractive index": "of the electrons alone, at long wavelengths", "birefringence": "of the electrons alone, at long wavelengths; in size"}, "caution": "Some of these results are doubtful; see the notes after them.", "values": {"static permittivity": 20.6, "electronic permittivity": 8.67, "refractive index": 2.95, "birefringence": 1.05}, "details": {"static permittivity": "a mean over directions, with 21.2 along a, 22.6 along b and 17.8 along c of the calculated Pnma cell", "electronic permittivity": "a mean over directions, with 10.1 along a, 10.9 along b and 5.06 along c of the calculated Pnma cell", "refractive index": "a mean over directions, with 3.18 along a, 3.3 along b and 2.25 along c of the calculated Pnma cell"}, "vCPU_hours": 559, "longest_run": "LDA DFPT Γ-point phonons, permittivity and Born charges with their ground state (72 atoms, 54 k-points, spin-polarised): 17 h on 32 vCPUs (AMD EPYC)", "notes_on_the_results": {"notes": ["The k-mesh may be coarse for the vibrations. It wasn't refined further, since a small error in their forces would change the static permittivity by under 4%.", "In LDA, whose gaps are usually too narrow, the least direct gap is only 0.61 eV, so the index and the figures that follow from it may be too large."]}}], "GGAs": [{"method": "BLYP", "program": "The DFT code and perhaps", "structure_from": "BLYP", "calculation": "the dielectric response", "magnetic_order_of_its_ground_state": "antiferromagnetic", "qualified_as": {"refractive index": "of the electrons alone, at long wavelengths", "birefringence": "of the electrons alone, at long wavelengths; in size"}, "caution": "Some of these results are doubtful; see the notes after them.", "values": {"electronic permittivity": 6.21, "refractive index": 2.49, "birefringence": 0.558}, "details": {"electronic permittivity": "a mean over directions, with 6.58 along a, 7.38 along b and 4.66 along c of the calculated Pnma cell", "refractive index": "a mean over directions, with 2.57 along a, 2.72 along b and 2.16 along c of the calculated Pnma cell"}, "vCPU_hours": 501, "longest_run": "BLYP DFPT Γ-point phonons, permittivity and Born charges with their ground state, unfinished (72 atoms, 32 k-points, spin-polarised): 15 h on 32 vCPUs (AMD EPYC)", "notes_on_the_results": {"notes": ["In BLYP, whose gaps are usually too narrow, the least direct gap is only 0.83 eV, so the index and the figures that follow from it may be too large."]}}, {"method": "PBE", "program": "dft", "structure_from": "PBE", "calculation": "the dielectric response", "magnetic_order_of_its_ground_state": "antiferromagnetic", "qualified_as": {"refractive index": "of the electrons alone, at long wavelengths", "birefringence": "of the electrons alone, at long wavelengths; in size"}, "caution": "Some of these results are doubtful; see the notes after them.", "values": {"static permittivity": 21.8, "electronic permittivity": 6.4, "refractive index": 2.53, "birefringence": 0.542}, "details": {"static permittivity": "a mean over directions, with 20.8 along a, 22.8 along b and 21.8 along c of the calculated Pnma cell", "electronic permittivity": "a mean over directions, with 6.87 along a, 7.5 along b and 4.82 along c of the calculated Pnma cell", "refractive index": "a mean over directions, with 2.62 along a, 2.74 along b and 2.2 along c of the calculated Pnma cell"}, "vCPU_hours": 353, "longest_run": "PBE DFPT Γ-point phonons, permittivity and Born charges with their ground state (72 atoms, 32 k-points, 144-point k-mesh for the field's response in a reduced basis, spin-polarised): 11 h on 32 vCPUs (AMD EPYC)", "notes_on_the_results": {"notes": ["In PBE, whose gaps are usually too narrow, the least direct gap is only 0.85 eV, so the index and the figures that follow from it may be too large."]}}, {"method": "PBEsol", "program": "dft", "structure_from": "PBEsol", "calculation": "the dielectric response", "magnetic_order_of_its_ground_state": "antiferromagnetic", "qualified_as": {"refractive index": "of the electrons alone, at long wavelengths", "birefringence": "of the electrons alone, at long wavelengths; in size"}, "caution": "Some of these results are doubtful; see the notes after them.", "values": {"static permittivity": 20.3, "electronic permittivity": 7.07, "refractive index": 2.66, "birefringence": 0.673}, "details": {"static permittivity": "a mean over directions, with 20.1 along a, 21.5 along b and 19.3 along c of the calculated Pnma cell", "electronic permittivity": "a mean over directions, with 7.82 along a, 8.42 along b and 4.97 along c of the calculated Pnma cell", "refractive index": "a mean over directions, with 2.8 along a, 2.9 along b and 2.23 along c of the calculated Pnma cell"}, "vCPU_hours": 300, "longest_run": "PBEsol DFPT Γ-point phonons, permittivity and Born charges with their ground state (72 atoms, 48 k-points, 192-point k-mesh for the field's response in a reduced basis, spin-polarised): 9.4 h on 32 vCPUs (AMD EPYC)", "notes_on_the_results": {"notes": ["In PBEsol, whose gaps are usually too narrow, the least direct gap is only 0.76 eV, so the index and the figures that follow from it may be too large."]}}, {"method": "revPBE", "program": "The DFT code and perhaps", "structure_from": "revPBE", "calculation": "the dielectric response", "magnetic_order_of_its_ground_state": "antiferromagnetic", "qualified_as": {"refractive index": "of the electrons alone, at long wavelengths", "birefringence": "of the electrons alone, at long wavelengths; in size"}, "caution": "Some of these results are doubtful; see the notes after them.", "values": {"electronic permittivity": 6.2, "refractive index": 2.49, "birefringence": 0.51}, "details": {"electronic permittivity": "a mean over directions, with 6.58 along a, 7.26 along b and 4.77 along c of the calculated Pnma cell", "refractive index": "a mean over directions, with 2.56 along a, 2.69 along b and 2.18 along c of the calculated Pnma cell"}, "vCPU_hours": 501, "longest_run": "revPBE DFPT Γ-point phonons, permittivity and Born charges with their ground state, unfinished (72 atoms, 32 k-points, spin-polarised): 15 h on 32 vCPUs (Intel Xeon)", "notes_on_the_results": {"notes": ["In revPBE, whose gaps are usually too narrow, the least direct gap is only 0.87 eV, so the index and the figures that follow from it may be too large."]}}, {"method": "RPBE", "program": "The DFT code and perhaps", "structure_from": "RPBE", "calculation": "the dielectric response", "magnetic_order_of_its_ground_state": "antiferromagnetic", "qualified_as": {"refractive index": "of the electrons alone, at long wavelengths", "birefringence": "of the electrons alone, at long wavelengths; in size"}, "caution": "Some of these results are doubtful; see the notes after them.", "values": {"electronic permittivity": 6.13, "refractive index": 2.48, "birefringence": 0.5}, "details": {"electronic permittivity": "a mean over directions, with 6.47 along a, 7.18 along b and 4.75 along c of the calculated Pnma cell", "refractive index": "a mean over directions, with 2.54 along a, 2.68 along b and 2.18 along c of the calculated Pnma cell"}, "vCPU_hours": 498, "longest_run": "RPBE DFPT Γ-point phonons, permittivity and Born charges with their ground state, unfinished (72 atoms, 32 k-points, spin-polarised): 15 h on 32 vCPUs (Intel Xeon)", "notes_on_the_results": {"notes": ["In RPBE, whose gaps are usually too narrow, the least direct gap is only 0.88 eV, so the index and the figures that follow from it may be too large."]}}], "GGAs with dispersion forces": [{"method": "PBE+D3", "program": "dft", "structure_from": "PBE+D3", "calculation": "the dielectric response", "magnetic_order_of_its_ground_state": "antiferromagnetic", "qualified_as": {"refractive index": "of the electrons alone, at long wavelengths", "birefringence": "of the electrons alone, at long wavelengths; in size"}, "caution": "Some of these results are doubtful; see the notes after them.", "values": {"static permittivity": 20.1, "electronic permittivity": 6.47, "refractive index": 2.54, "birefringence": 0.545}, "details": {"static permittivity": "a mean over directions, with 19.6 along a, 21.1 along b and 19.7 along c of the calculated Pnma cell", "electronic permittivity": "a mean over directions, with 7.03 along a, 7.54 along b and 4.84 along c of the calculated Pnma cell", "refractive index": "a mean over directions, with 2.65 along a, 2.75 along b and 2.2 along c of the calculated Pnma cell"}, "vCPU_hours": 262, "longest_run": "PBE+D3 DFPT Γ-point phonons, permittivity and Born charges with their ground state (72 atoms, 32 k-points, 144-point k-mesh for the field's response in a reduced basis, spin-polarised): 8.2 h on 32 vCPUs (AMD EPYC)", "notes_on_the_results": {"notes": ["In PBE+D3, whose gaps are usually too narrow, the least direct gap is only 0.85 eV, so the index and the figures that follow from it may be too large."]}}, {"method": "revPBE+D3", "program": "dft", "structure_from": "revPBE+D3", "calculation": "the dielectric response", "magnetic_order_of_its_ground_state": "antiferromagnetic", "qualified_as": {"refractive index": "of the electrons alone, at long wavelengths", "birefringence": "of the electrons alone, at long wavelengths; in size"}, "caution": "Some of these results are doubtful; see the notes after them.", "values": {"static permittivity": 20.0, "electronic permittivity": 6.32, "refractive index": 2.51, "birefringence": 0.513}, "details": {"static permittivity": "a mean over directions, with 19.4 along a, 20.9 along b and 19.6 along c of the calculated Pnma cell", "electronic permittivity": "a mean over directions, with 6.86 along a, 7.31 along b and 4.8 along c of the calculated Pnma cell", "refractive index": "a mean over directions, with 2.62 along a, 2.7 along b and 2.19 along c of the calculated Pnma cell"}, "vCPU_hours": 353, "longest_run": "revPBE+D3 DFPT Γ-point phonons, permittivity and Born charges with their ground state (72 atoms, 32 k-points, 144-point k-mesh for the field's response in a reduced basis, spin-polarised): 11 h on 32 vCPUs (AMD EPYC)", "notes_on_the_results": {"notes": ["In revPBE+D3, whose gaps are usually too narrow, the least direct gap is only 0.88 eV, so the index and the figures that follow from it may be too large."]}}], "meta-GGAs": [{"method": "r²SCAN+rVV10, with HSE06's ε∞", "program": "dft", "structure_from": "r²SCAN+rVV10", "calculation": "the dielectric response", "magnetic_order_of_its_ground_state": "antiferromagnetic", "values": {"static permittivity": 15.9}, "details": {"static permittivity": "a mean over directions, with 15.1 along a, 15.8 along b and 16.7 along c of the calculated Pnma cell"}, "vCPU_hours": 828, "longest_run": "r²SCAN+rVV10 finite-difference Γ-point phonons with their ground state (72 atoms, 16 k-points, spin-polarised): 7.1 h on 16 vCPUs (AMD EPYC)", "time_is_shared_with": ["HSE06"]}], "hybrid functionals": [{"method": "B3LYP", "program": "The DFT code and perhaps", "structure_from": "B3LYP", "calculation": "the dielectric response", "magnetic_order_of_its_ground_state": "antiferromagnetic", "qualified_as": {"refractive index": "of the electrons alone, at long wavelengths", "birefringence": "of the electrons alone, at long wavelengths; in size"}, "values": {"electronic permittivity": 4.19, "refractive index": 2.05, "birefringence": 0.073}, "details": {"electronic permittivity": "a mean over directions, with 4.27 along a, 4.3 along b and 4 along c of the calculated Pnma cell", "refractive index": "a mean over directions, with 2.07 along a, 2.07 along b and 2 along c of the calculated Pnma cell"}, "vCPU_hours": 793, "longest_run": "B3LYP DFPT Γ-point phonons with their ground state, unfinished (72 atoms, 4 k-points, spin-polarised): 15 h on 32 vCPUs (Intel Xeon)"}, {"method": "HSE06", "program": "The DFT code and perhaps", "structure_from": "HSE06", "calculation": "the dielectric response", "magnetic_order_of_its_ground_state": "antiferromagnetic", "qualified_as": {"refractive index": "of the electrons alone, at long wavelengths", "birefringence": "of the electrons alone, at long wavelengths; in size"}, "values": {"electronic permittivity": 4.17, "refractive index": 2.04, "birefringence": 0.0529}, "details": {"electronic permittivity": "a mean over directions, with 4.25 along a, 4.23 along b and 4.03 along c of the calculated Pnma cell", "refractive index": "a mean over directions, with 2.06 along a, 2.06 along b and 2.01 along c of the calculated Pnma cell"}, "vCPU_hours": 586, "longest_run": "HSE06 DFPT Γ-point phonons with their ground state, unfinished (72 atoms, 4 k-points, spin-polarised): 10 h on 32 vCPUs (AMD EPYC)"}, {"method": "HSE06", "program": "The DFT code and perhaps", "structure_from": "HSE06+D3", "calculation": "the dielectric response", "magnetic_order_of_its_ground_state": "antiferromagnetic", "qualified_as": {"refractive index": "of the electrons alone, at long wavelengths", "birefringence": "of the electrons alone, at long wavelengths; in size"}, "values": {"electronic permittivity": 4.2, "refractive index": 2.05, "birefringence": 0.0554}, "details": {"electronic permittivity": "a mean over directions, with 4.29 along a, 4.25 along b and 4.06 along c of the calculated Pnma cell", "refractive index": "a mean over directions, with 2.07 along a, 2.06 along b and 2.02 along c of the calculated Pnma cell"}, "vCPU_hours": 758, "longest_run": "HSE06+D3 DFPT Γ-point phonons with their ground state, unfinished (72 atoms, 4 k-points, spin-polarised): 15 h on 32 vCPUs (Intel Xeon)"}, {"method": "HSE06", "program": "dft", "structure_from": "r²SCAN+rVV10", "calculation": "the dielectric response", "magnetic_order_of_its_ground_state": "antiferromagnetic", "qualified_as": {"electronic permittivity": "on the structure from r²SCAN+rVV10", "refractive index": "on the structure from r²SCAN+rVV10, of the electrons alone, at long wavelengths", "birefringence": "on the structure from r²SCAN+rVV10, of the electrons alone, at long wavelengths; in size"}, "values": {"electronic permittivity": 4.2, "refractive index": 2.05, "birefringence": 0.054}, "details": {"electronic permittivity": "a mean over directions, with 4.28 along a, 4.26 along b and 4.05 along c of the calculated Pnma cell", "refractive index": "a mean over directions, with 2.07 along a, 2.06 along b and 2.01 along c of the calculated Pnma cell"}, "vCPU_hours": 249, "longest_run": "HSE06 DFPT permittivity and Born charges with their ground state (72 atoms, 8 k-points, spin-polarised): 5.7 h on 32 vCPUs (AMD EPYC)", "time_is_shared_with": ["r²SCAN+rVV10, with HSE06's ε∞"]}, {"method": "HSEsol", "program": "The DFT code and perhaps", "structure_from": "HSEsol", "calculation": "the dielectric response", "magnetic_order_of_its_ground_state": "antiferromagnetic", "qualified_as": {"refractive index": "of the electrons alone, at long wavelengths", "birefringence": "of the electrons alone, at long wavelengths; in size"}, "values": {"electronic permittivity": 4.24, "refractive index": 2.06, "birefringence": 0.0565}, "details": {"electronic permittivity": "a mean over directions, with 4.33 along a, 4.3 along b and 4.1 along c of the calculated Pnma cell", "refractive index": "a mean over directions, with 2.08 along a, 2.07 along b and 2.03 along c of the calculated Pnma cell"}, "vCPU_hours": 624, "longest_run": "HSEsol DFPT Γ-point phonons with their ground state, unfinished (72 atoms, 4 k-points, spin-polarised): 10 h on 32 vCPUs (AMD EPYC)"}, {"method": "PBE0", "program": "The DFT code and perhaps", "structure_from": "PBE0", "calculation": "the dielectric response", "magnetic_order_of_its_ground_state": "antiferromagnetic", "qualified_as": {"refractive index": "of the electrons alone, at long wavelengths", "birefringence": "of the electrons alone, at long wavelengths; in size"}, "values": {"electronic permittivity": 4.14, "refractive index": 2.04, "birefringence": 0.0507}, "details": {"electronic permittivity": "a mean over directions, with 4.22 along a, 4.2 along b and 4.02 along c of the calculated Pnma cell", "refractive index": "a mean over directions, with 2.05 along a, 2.05 along b and 2 along c of the calculated Pnma cell"}, "vCPU_hours": 840, "longest_run": "PBE0 DFPT Γ-point phonons with their ground state, unfinished (72 atoms, 4 k-points, spin-polarised): 15 h on 32 vCPUs (AMD EPYC)"}]}, "without_a_value": [{"methods": ["the dielectric response, on r²SCAN", "the dielectric response, on r²SCANh", "the dielectric response, on r²SCAN0", "the dielectric response, on r²SCAN+D3", "the dielectric response, on r²SCAN+D4", "the dielectric response, on r²SCAN+U"], "why": "It gave no result. It was stopped before it finished."}]}